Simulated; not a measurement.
{"formula": "PbZnO2", "space_group": "Pmn2_1", "property": "effective masses", "method": {"name": "r²SCAN+rVV10 without spin–orbit coupling or phonons, as the bare bands' conductivity masses, averaged over each edge's carriers at 300 K", "program": "The DFT code and BoltzTraP2 26.3.1", "known_error": "Without spin–orbit coupling, masses in compounds of Tl, Pb, Bi, Po or At can be far off, and in our tests on two lead chalcogenides were about four times the measured ones or more."}, "notes": ["The layers lie in the ac plane.", "A carrier's mass is the harmonic mean over directions.", "The distance to the next band is the least at one k-point, among the states within 0.1 eV of the edge.", "Spin–orbit coupling on its heavy atoms can change the masses markedly.", "Coordinates of k are in the reciprocal axes of the conventional cell.", "The remaining notes are on the crystal's structure and ground state.", "The gap in r²SCAN+rVV10 is typically 20 to 30% too narrow, by our tests.", "With spin–orbit coupling a gap in r²SCAN+rVV10 is usually too narrow, so it needn't be nearer the real one than the gap without."], "structure": {"cell": {"a": 3.423, "b": 9.233, "c": 4.001}, "sites": [["Pb", "2a", 0, 0.1706, 0], ["Zn", "2a", 0, 0.5864, 0.0554], ["O", "2a", 0, 0.4037, 0.8125], ["O", "2a", 0, 0.7727, 0.8353]], "relaxed_in": "r²SCAN+rVV10", "starting_structure": "a calculated one from the Alexandria database"}, "values": {"electron_mass_mₑ": 0.69, "electron_masses_by_direction_mₑ": {"along a": 0.46, "along c": 0.55, "along b": 2.9}, "electron_mass_within_layers_mₑ": 0.5, "electron_density_of_states_mass_mₑ": 1.6, "effective_density_of_conduction_states_at_300_K_per_cm3": 5e+19, "conduction_bottom_at": "near k = (0, 0.5, 0.36)", "distance_to_the_next_conduction_band_eV": 0.49, "hole_mass_mₑ": 1.9, "hole_masses_by_direction_mₑ": {"along c": 0.93, "along a": 3.6, "along b": 3.8}, "hole_mass_within_layers_mₑ": 1.5, "hole_density_of_states_mass_mₑ": 3.9, "effective_density_of_valence_states_at_300_K_per_cm3": 1.9e+20, "valence_top_at": "near k = (0, 0.46, 0.26)", "distance_to_the_next_valence_band_eV": 0.26}, "ground_state": {"method": "r²SCAN+rVV10", "program": "dft", "energy_above_hull_meV_per_atom": 61, "magnetic_order": "none"}, "run_times": {"this_property": ["r²SCAN+rVV10 single point with band energies, 3 runs (8 atoms, 72 k-points): from 7 s (bands at 2 k-points) to 24 s (bands at 114 k-points) on 4 vCPUs (Intel Xeon), summing to 51 s.", "r²SCAN+rVV10 single point with band energies, 4 runs (8 atoms, 72 k-points): from 7 s to 21 s (both of those: bands at 320 k-points) on 16 vCPUs, summing to 47 s.", "BoltzTraP2, band interpolation and Boltzmann transport (8 atoms, 4 bands, 689 irreducible k-points): 32 s on 4 vCPUs (AMD EPYC).", "Together these used 18 vCPU-minutes."]}}